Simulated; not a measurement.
{"property": "hyperfine couplings of a paramagnetic defect, as ESR and ENDOR would see them", "host": "β-Ga₂O₃", "formula": "Ga2O3", "defect": "Mn on a site of Ga", "symbol": "Mn_Ga", "charge": 0, "spin_S": "2", "lies_on": "site 2 of Ga's 2 kinds (6 O at a mean 2.00 Å in the crystal)", "method": "Every coupling is calculated by DFT, and not measured, in the plane-wave PAW program VASP 6.6.1 (a patched build), with the tensors as in Szász, Hornos, Marsman and Gali (Phys. Rev. B 88, 075202). Each is under its method's name: the screened hybrid HSE06; DD-PBE0, an unscreened hybrid with a share of 1/ε∞ = 0.265 of exact exchange (with ε∞ from r²SCAN in our DFT code); the meta-GGA r²SCAN; or the GGA PBEsol. With less exact exchange a trapped carrier tends to spread further. The cell has 170 sites, on r²SCAN's lattice from our DFT code, with the Γ point alone, a cutoff of 405 eV and the PAW files Ga_d_GW, Mn_pv and O. The starting structure and the spin came from an earlier search over sites, shapes and spins, in r²SCAN and HSE06 in our DFT code. HSE06 relaxed it at that spin, aiming at forces under 0.05 eV/Å. Each method was then made self-consistent at that one structure and spin, from HSE06's orbitals. The contact term includes VASP's perturbative term for the core's polarisation at Mn and O, which VASP finds with a GGA's potential in every method. It leaves out the frozen core's polarisation at Ga. No zero-field splitting is given, since this method can't give one for spins on heavier atoms or on separate anions. The calculation is scalar-relativistic, with no spin–orbit coupling, and so has no g shift and no orbital term. It has no vibrations either. Nuclear spins, moments and abundances are from EasySpin's table, after Stone (IAEA INDC(NDS)-0658 and 0650).", "lab_check": "For transition-metal guests' own nuclei, the method missed its check against 28 measured couplings: HSE06's median error in a coupling's size was 39%, with 8 within 30%. DD-PBE0's was 39%, r²SCAN's 51% and PBEsol's 48%. Even the 16 d³ and d⁵ ions of V to Fe, which have little orbital moment, were all too small in size in HSE06, by 30 to 57%. The 5 d⁷ and d⁸ ions of Co, Ni and Cu, whose orbital term is left out, were all too large, by 15 to 216%. For nuclei other than transition-metal guests' own, the method passed its check against 73 measured couplings of 45 centres: HSE06's median error in a coupling's size was 7%, with 65 within 30%. DD-PBE0's was 7%, r²SCAN's 10% and PBEsol's 19%. HSE06's median error in 16 measured quadrupole couplings' sizes was 8%, and 58 of 71 centres had the point group of their source's model. Signs weren't checked, and many of the measured values were read from abstracts or from others' tables. Another 8 measured centres have no finished calculation.", "known_error": "In tests in HSE06 on a few centres, the largest coupling of the atom with the most spin changed by up to 7% in a cell twice as large (5 centres, in SiC, AlN, Si₃N₄ and HfO₂), by up to 3% with a higher cutoff and finer grids (9 centres), and by under 1% when relaxed further (10). In the first two of those tests, weaker couplings changed by up to 11% and 6%. All of those were at the Γ point. For five more centres in smaller cells of InGaZnO₄, In₂O₃ and ZnO, three of them at a mean-value point, the higher cutoff and finer grids changed none by over 4%. In narrower gaps the spin reaches further, and the errors are larger: for Se⁺ in Si, in PBEsol, 512 sites on a mesh changed the nearest Si's coupling by about 20%, and a weaker one by over a factor of two. Each PAW file was tested on a few small radicals or free ions, against all-electron X2C in PySCF in the same functional, with the coupling's operator by our own code. Each isotope below has VASP's error in a for the worst test with s-like spin, and for the worst with pure p or d spin, whose a comes from polarisation alone, where there was such a test. Those errors are percentages of the all-electron HSE06 value, and a positive one lies on the side away from zero. With p or d spin, much of r²SCAN's and PBEsol's difference from HSE06 in a is this error in the core's treatment, so b and the atoms' spins compare the functionals more fairly. The field gradients weren't tested in that way. Quadrupole couplings of B, Zn, Ga, Ge and In may be somewhat off. Searching 47 defects again, with three times the random moves, found a state that was over 0.1 eV lower at 5 of their 154 stable charges (3%), all in oxides.", "definitions": "Couplings are for H = S·A·I, with the state's whole spin S, and include the sign of the isotope's magnetic moment. The isotropic part a is the contact term. The axial part b is half of the dipolar principal value of largest size, so an axial tensor has a + 2b along its axis and a − b across it. At g = 2, 28.0 MHz splits a line by 1 mT. Vzz is the electric field gradient's principal value of largest size, and η is |Vxx − Vyy|/|Vzz|. In the methods other than HSE06, b and Vzz are from the principal values whose axes lie nearest to HSE06's. An atom's spin is the net spin, in electrons, of all the space that is nearer to it than to any other atom, so a vacancy's is shared among its neighbours. The parts by angular momentum are those within its PAW sphere, which misses much of a diffuse orbital and can take in some of a neighbour's. Places are in Å from the defect's middle. They and the axes are in the Cartesian frame of the primitive cell below. A small v is a vacancy.", "notes": ["Spin lies in the d shell of Mn. Except in high-spin d⁵ and octahedral d³, the missing orbital term can change its couplings by up to a factor of three, or even their sign."], "structure_in_HSE06": {"in_words": "One Mn lies on a 6-fold site of Ga, with 6 O at 1.92 to 2.21 Å.", "atoms_as_element_x_y_z_spin": ["Mn 0.00 0.00 0.00 3.77", "O -1.88 0.00 -0.37 0.02", "O 0.32 -1.52 -1.15 0.02", "O 1.85 -0.02 0.64 -0.01", "O -0.17 1.49 1.37 0.00", "O 0.39 1.62 -1.24 0.08", "O -0.16 -1.64 1.47 0.06"]}, "spin_on_all_atoms_by_element": {"HSE06": {"Ga": 0.03, "Mn": 3.77, "O": 0.19}, "DD-PBE0": {"Ga": 0.03, "Mn": 3.78, "O": 0.19}, "r²SCAN": {"Ga": 0.04, "Mn": 3.73, "O": 0.23}, "PBEsol": {"Ga": 0.06, "Mn": 3.62, "O": 0.33}}, "isotopes": {"⁵⁵Mn": {"I": "5/2", "γ/2π_MHz/T": 10.529, "Q_barn": 0.33, "natural_abundance_percent": 100.0, "tests_on_radicals": {"with pure d spin": {"all_electron_a_in_HSE06_MHz": -291, "VASP's_error_percent": {"HSE06": -9, "r²SCAN": 13, "PBEsol": 0}}}}, "¹⁷O": {"I": "5/2", "γ/2π_MHz/T": -5.774, "Q_barn": -0.0256, "natural_abundance_percent": 0.038, "tests_on_radicals": {"with s-like spin": {"all_electron_a_in_HSE06_MHz": -275, "VASP's_error_percent": {"HSE06": 3, "r²SCAN": 15, "PBEsol": 6}}, "with pure p spin": {"all_electron_a_in_HSE06_MHz": -58.8, "VASP's_error_percent": {"HSE06": 5, "r²SCAN": 69, "PBEsol": 19}}, "VASP's_error_in_b_in_HSE06_percent": 2}}, "⁶⁹Ga": {"I": "3/2", "γ/2π_MHz/T": 10.248, "Q_barn": 0.171, "natural_abundance_percent": 60.108, "tests_on_radicals": {"with s-like spin": {"all_electron_a_in_HSE06_MHz": 1783, "VASP's_error_percent": {"HSE06": -1, "r²SCAN": -3, "PBEsol": 0}}, "with pure p spin": {"all_electron_a_in_HSE06_MHz": -310, "VASP's_error_percent": {"HSE06": 22, "r²SCAN": 31, "PBEsol": 5}}, "VASP's_error_in_b_in_HSE06_percent": -2}}}, "about_the_shells": "No symmetry was imposed on the runs. The approximate point group has those of the crystal's operations that keep the nearby atoms within 0.07 Å (0.2 Å in a flexible network, if its bonds match), and the main spins and their couplings within 15%, in HSE06 or on a mesh if one was run. Spins and tensors are averaged over it, since the supercell and its k-point often have less symmetry than the defect. Where they split like nuclei by more than that, the group found is too low. A shell is the nuclei of one element that lie about as far from the defect's middle and whose principal values match within about 5% of the largest, by symmetry or by chance. Its values are their mean, and its place, neighbours and axis are those of one of them. Only the defect's own atoms, those with the most spin and the most strongly coupled are given, and none that lies nearly as close to the defect's image in the next cell. The values are for one frozen structure, whose spin can be gathered on fewer atoms than ESR finds. A real centre that hops or tunnels between like distortions shows their average, and one on another of the host's sites may differ.", "approximate_point_group": "C1", "shells": [{"nucleus": "⁵⁵Mn", "count": 1, "role": "the defect's own and the one with the most spin in HSE06", "place_Å": "0.00 0.00 0.00", "neighbours": "6 O at 1.92 to 2.21 Å", "spin_on_each_atom": {"HSE06": 3.775, "DD-PBE0": 3.778, "r²SCAN": 3.726, "PBEsol": 3.615}, "spin_in_its_sphere_in_HSE06": {"s": 0.022, "p": 0.027, "d": 3.712}, "isotropic_a_MHz": {"HSE06": -131, "DD-PBE0": -133, "r²SCAN": -109, "PBEsol": -112}, "core's_part_of_a_in_HSE06_MHz": -244, "axial_b_MHz": {"HSE06": 32.5, "DD-PBE0": 32.7, "r²SCAN": 30.7, "PBEsol": 30.3}, "principal_values_in_HSE06_MHz": [-174, -153, -66.1], "axis_of_b_in_HSE06": "-0.19 -0.65 0.73", "quadrupole_coupling_eQVzz/h_MHz": {"HSE06": -60.3, "DD-PBE0": -61.0, "r²SCAN": -53.0, "PBEsol": -50.2}, "η_in_HSE06": 0.21}, {"nucleus": "¹⁷O", "count": 1, "place_Å": "0.39 1.62 -1.24", "from_the_nearest_atom_with_the_most_spin_Å": 2.07, "neighbours": "2 Ga at 1.81 to 1.90 Å and 1 Mn at 2.07 Å", "spin_on_each_atom": {"HSE06": 0.085, "DD-PBE0": 0.084, "r²SCAN": 0.094, "PBEsol": 0.106}, "spin_in_its_sphere_in_HSE06": {"s": 0.007, "p": 0.057}, "isotropic_a_MHz": {"HSE06": -16.1, "DD-PBE0": -16.0, "r²SCAN": -18.9, "PBEsol": -17.9}, "core's_part_of_a_in_HSE06_MHz": 2.32, "axial_b_MHz": {"HSE06": -2.41, "DD-PBE0": -2.41, "r²SCAN": -2.48, "PBEsol": -2.29}, "principal_values_in_HSE06_MHz": [-20.9, -14.4, -13.0], "axis_of_b_in_HSE06": "0.26 0.81 -0.53", "quadrupole_coupling_eQVzz/h_MHz": {"HSE06": -4.44, "DD-PBE0": -4.43, "r²SCAN": -4.26, "PBEsol": -4.25}, "η_in_HSE06": 0.91}, {"nucleus": "¹⁷O", "count": 1, "place_Å": "-0.16 -1.64 1.47", "from_the_nearest_atom_with_the_most_spin_Å": 2.21, "neighbours": "3 Ga at 1.84 to 2.03 Å and 1 Mn at 2.21 Å", "spin_on_each_atom": {"HSE06": 0.057, "DD-PBE0": 0.056, "r²SCAN": 0.062, "PBEsol": 0.068}, "spin_in_its_sphere_in_HSE06": {"s": 0.005, "p": 0.037}, "isotropic_a_MHz": {"HSE06": -12.0, "DD-PBE0": -12.0, "r²SCAN": -14.1, "PBEsol": -13.8}, "core's_part_of_a_in_HSE06_MHz": 1.49, "axial_b_MHz": {"HSE06": -2.42, "DD-PBE0": -2.41, "r²SCAN": -2.53, "PBEsol": -2.47}, "principal_values_in_HSE06_MHz": [-16.8, -9.6, -9.56], "axis_of_b_in_HSE06": "0.00 0.79 -0.62", "quadrupole_coupling_eQVzz/h_MHz": {"HSE06": 3.05, "DD-PBE0": 3.05, "r²SCAN": 2.95, "PBEsol": 2.93}, "η_in_HSE06": 0.99}, {"nucleus": "⁶⁹Ga", "count": 2, "place_Å": "-0.01 -3.06 0.02", "from_the_nearest_atom_with_the_most_spin_Å": 3.06, "neighbours": "6 O at 1.94 to 2.07 Å", "spin_on_each_atom": {"HSE06": 0.003, "DD-PBE0": 0.003, "r²SCAN": 0.004, "PBEsol": 0.004}, "spin_in_its_sphere_in_HSE06": {"s": 0.002, "p": 0.002}, "isotropic_a_MHz": {"HSE06": 9.32, "DD-PBE0": 9.18, "r²SCAN": 11.7, "PBEsol": 13.9}, "axial_b_MHz": {"HSE06": 0.79, "DD-PBE0": 0.79, "r²SCAN": 0.79, "PBEsol": 0.81}, "principal_values_in_HSE06_MHz": [10.9, 8.59, 8.47], "axis_of_b_in_HSE06": "0.04 0.99 -0.13", "quadrupole_coupling_eQVzz/h_MHz": {"HSE06": 10.8, "DD-PBE0": 10.9, "r²SCAN": 10.4, "PBEsol": 10.4}, "η_in_HSE06": 0.14}, {"nucleus": "⁶⁹Ga", "count": 1, "place_Å": "-0.12 -1.52 -2.94", "from_the_nearest_atom_with_the_most_spin_Å": 3.31, "neighbours": "4 O at 1.83 to 1.87 Å", "spin_on_each_atom": {"HSE06": 0.004, "DD-PBE0": 0.004, "r²SCAN": 0.005, "PBEsol": 0.006}, "spin_in_its_sphere_in_HSE06": {"s": 0.002, "p": 0.002}, "isotropic_a_MHz": {"HSE06": 8.96, "DD-PBE0": 8.76, "r²SCAN": 11.8, "PBEsol": 12.9}, "axial_b_MHz": {"HSE06": 0.71, "DD-PBE0": 0.71, "r²SCAN": 0.72, "PBEsol": 0.78}, "principal_values_in_HSE06_MHz": [10.4, 8.26, 8.24], "axis_of_b_in_HSE06": "0.09 0.31 0.95", "quadrupole_coupling_eQVzz/h_MHz": {"HSE06": 15.8, "DD-PBE0": 15.8, "r²SCAN": 15.5, "PBEsol": 15.6}, "η_in_HSE06": 0.46}, {"nucleus": "⁶⁹Ga", "count": 1, "place_Å": "0.01 3.06 -0.06", "from_the_nearest_atom_with_the_most_spin_Å": 3.06, "neighbours": "6 O at 1.90 to 2.13 Å", "spin_on_each_atom": {"HSE06": 0.003, "DD-PBE0": 0.003, "r²SCAN": 0.004, "PBEsol": 0.006}, "spin_in_its_sphere_in_HSE06": {"s": 0.002, "p": 0.001}, "isotropic_a_MHz": {"HSE06": 8.5, "DD-PBE0": 8.31, "r²SCAN": 11.6, "PBEsol": 15.6}, "axial_b_MHz": {"HSE06": 0.69, "DD-PBE0": 0.69, "r²SCAN": 0.67, "PBEsol": 0.69}, "principal_values_in_HSE06_MHz": [9.88, 8.01, 7.62], "axis_of_b_in_HSE06": "-0.01 1.00 -0.01", "quadrupole_coupling_eQVzz/h_MHz": {"HSE06": 11.5, "DD-PBE0": 11.6, "r²SCAN": 11.0, "PBEsol": 10.7}, "η_in_HSE06": 0.73}, {"nucleus": "⁶⁹Ga", "count": 1, "place_Å": "-0.12 1.54 -2.97", "from_the_nearest_atom_with_the_most_spin_Å": 3.35, "neighbours": "4 O at 1.81 to 1.87 Å", "spin_on_each_atom": {"HSE06": 0.004, "DD-PBE0": 0.004, "r²SCAN": 0.006, "PBEsol": 0.008}, "spin_in_its_sphere_in_HSE06": {"s": 0.001, "p": 0.002, "d": 0.001}, "isotropic_a_MHz": {"HSE06": 7.04, "DD-PBE0": 6.8, "r²SCAN": 10.1, "PBEsol": 14.3}, "axial_b_MHz": {"HSE06": 0.57, "DD-PBE0": 0.56, "r²SCAN": 0.57, "PBEsol": 0.64}, "principal_values_in_HSE06_MHz": [8.17, 6.88, 6.06], "axis_of_b_in_HSE06": "0.26 -0.04 0.97", "quadrupole_coupling_eQVzz/h_MHz": {"HSE06": -17.1, "DD-PBE0": -17.2, "r²SCAN": -16.7, "PBEsol": -16.6}, "η_in_HSE06": 0.77}, {"nucleus": "⁶⁹Ga", "count": 2, "place_Å": "3.21 -0.01 -0.65", "from_the_nearest_atom_with_the_most_spin_Å": 3.28, "neighbours": "4 O at 1.83 to 1.87 Å", "spin_on_each_atom": {"HSE06": 0.003, "DD-PBE0": 0.003, "r²SCAN": 0.003, "PBEsol": 0.004}, "spin_in_its_sphere_in_HSE06": {"s": 0.001, "p": 0.002}, "isotropic_a_MHz": {"HSE06": 6.57, "DD-PBE0": 6.43, "r²SCAN": 8.5, "PBEsol": 9.31}, "axial_b_MHz": {"HSE06": 0.71, "DD-PBE0": 0.71, "r²SCAN": 0.72, "PBEsol": 0.76}, "principal_values_in_HSE06_MHz": [7.99, 5.89, 5.83], "axis_of_b_in_HSE06": "0.94 -0.01 -0.34", "quadrupole_coupling_eQVzz/h_MHz": {"HSE06": 14.8, "DD-PBE0": 14.8, "r²SCAN": 14.5, "PBEsol": 14.7}, "η_in_HSE06": 0.78}], "agreement_between_methods": {"about": "Each is against HSE06. The overlap is 1 − Σ|s − s′|/Σ(|s| + |s′|) over all atoms, and is 1 where their spins are the same. The counts and the mean are over the shells above that have a principal value of 5 MHz or more in HSE06, and the mean is of the changes' sizes, in the principal value whose axis lies nearest to that of HSE06's largest. DD-PBE0 has nearly HSE06's share of exact exchange in this host, so their agreement is little test.", "DD-PBE0": {"overlap_of_the_atoms'_spins": 1.0, "shells_with_the_same_sign_of_a": "8 of 8", "same_strongest_shell": true, "mean_change_in_the_largest_principal_value_percent": 1}, "r²SCAN": {"overlap_of_the_atoms'_spins": 0.99, "shells_with_the_same_sign_of_a": "8 of 8", "same_strongest_shell": true, "mean_change_in_the_largest_principal_value_percent": 23}, "PBEsol": {"overlap_of_the_atoms'_spins": 0.96, "shells_with_the_same_sign_of_a": "8 of 8", "same_strongest_shell": true, "mean_change_in_the_largest_principal_value_percent": 39}}, "host_crystal": {"space_group": "C2/m", "primitive_cell_Å": ["0.0000 3.0398 0.0000", "-1.3888 0.0000 5.6410", "6.1283 -1.5199 0.0022"], "supercell_matrix": [[-2, -2, -1], [-4, 1, 0], [1, -1, -2]], "nearest_image_Å": 12.6}, "run_times": ["a rough start in PBEsol or PBEsol+U, an HSE06 relaxation, and the couplings in HSE06 and then in the three other methods, in VASP (170 atoms): 6,619 s on 32 vCPUs (AMD EPYC)."]}